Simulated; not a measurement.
{"formula": "Bi6WO12", "space_group": "R-3", "property": "spin–orbit splittings at the band edges", "method": {"name": "r²SCAN with spin–orbit coupling", "program": "dft", "known_error": "In our tests on 11 semiconductors with no atom heavier than tellurium, r²SCAN's split-off energies were typically 5% under the measured ones (in Carrier and Wei, arXiv:cond-mat/0403409), while its gaps are usually too narrow, and its spin splittings have had only one test against measurement (Sakano et al., arXiv:1205.3005)."}, "notes": ["The bands, and so the gap, were made self-consistent with spin–orbit coupling, with no atom moved.", "The crystal has an inversion, which with time reversal keeps every level twofold, so no band's spins are split.", "Coordinates of k are in the reciprocal axes of the conventional cell.", "The remaining notes are on the crystal's structure and ground state.", "With spin–orbit coupling a gap in r²SCAN is usually too narrow, so it needn't be nearer the real one than the gap without."], "values": {"r²SCAN_gap_without_the_coupling_eV": 2.71, "r²SCAN_gap_with_the_coupling_eV": 2.18, "valence_top_at": "zone-boundary point k = (0, 1, 0.5)", "conduction_bottom_at": "Γ", "valence_spin_splitting_meV": 0, "valence_spin_splitting_coefficient_α_eV_Å": 0, "conduction_spin_splitting_meV": 0, "conduction_spin_splitting_coefficient_α_eV_Å": 0}, "structure": {"cell": {"a": 10.446, "c": 9.353}, "sites": [["Bi", "18f", 0.0466, 0.2374, 0.6599], ["W", "3a", 0, 0, 0], ["O", "18f", 0.041, 0.1686, 0.8835], ["O", "18f", 0.0394, 0.1994, 0.3861]], "relaxed_in": "r²SCAN", "starting_structure": "a calculated one from the Alexandria database"}, "ground_state": {"method": "r²SCAN", "program": "dft", "energy_above_hull_meV_per_atom": 13, "magnetic_order": "none"}, "notes_on_the_results": {"notes": ["Without the coupling, neither edge is a threefold level that lies clear of the other bands, so no split-off energy is given.", "The remaining notes are on the crystal's structure and ground state.", "Without spin–orbit coupling, a wide gap in r²SCAN of an oxide of Bi is typically within about 10% of the measured edge of absorption."]}, "run_times": {"this_property": ["r²SCAN+SOC single point with band energies (19 atoms, 54 k-points, with a search for the band edges over many further k-points): 5.8 min on 16 vCPUs (Intel Xeon)."]}}